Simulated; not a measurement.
{"material": "amorphous Sn₆₀Al₂₆In₁₄ oxide", "family": "amorphous oxide semiconductors", "design": {"base": "Sn", "second": "In", "second_percent": 14, "third": "Al", "third_percent": 26, "fourth": null, "fourth_percent": 0}, "nominal_atomic_percent": {"Al": 9.29, "In": 5.0, "O": 64.29, "Sn": 21.43}, "method": "One cell of this glass, which learned potentials quenched from the melt and DFT then relaxed. One cell's values scatter about the glass's. Springs kept the hot anions from pairing. So fast a quench leaves more disorder than a real glass has, and the composition may really crystallise or unmix. VASP then calculated the cells in r²SCAN+rVV10 at one k-point, without spin. A cell counts as relaxed if no force is over 0.15 eV/Å. A learned potential proposes how the ions follow a strain or a field, and directions in which it slides are pinned. That can leave one cell's modulus a fifth too high. The moduli are Voigt's averages, an upper bound. Neighbours are counted within 1.32 times the cation's usual distance to its three nearest anions, and their means are over the cations. The mean bond length averages each kind of bond's median. The formation energy is from the elements' crystals and molecules, whose runs had their own cutoff and k-meshes, with no correction. The electrons' responses are plain r²SCAN's. ε∞ is from our DFT code, by perturbation theory on a 3×3×3 mesh, with the cells as VASP had relaxed them. The ions' part of κ is VASP's, with Born charges from a finite field at one k-point. The spectrum is VASP's, of independent electrons on a 3×3×3 mesh, with the empty bands raised by HSE06's shift. Tauc's line is fitted where α is 30,000 to 200,000 per cm, and no gap is given where it ends well below the cells' lowest transitions. The index is at 633 nm, from our DFT code's ε∞, with that spectrum's dispersion.", "check_against_measurements": {"summary": "Against measurements on dense films and bulk glasses of oxides and oxynitrides, this method's mean error, and its root-mean-square error in a change, were: density 1% low and 5% (45 cases); Young's modulus 18% low and 21% (29 cases); index 1% high and 3% (34 cases); dielectric constant κ 3% low and 37% (76 cases); Tauc gap 13% low and 23% (31 cases, and 1 with no value). Over amorphous materials of all sorts, they were 1% high and 2% for 50 bond lengths, and 1% high and 13% for 53 coordination numbers. No formation energy or thermal conductivity was compared. Those cases had ε∞ from VASP's finite field at one k-point, so the index and κ with our DFT code's ε∞ haven't been compared with measurements.", "properties": {"density": {"bar": "met", "least_change_taken_as_resolved": "12%"}, "Young's modulus": {"bar": "missed, with an error in a change of 21% (23% among films), against a bar of 11% and 64% for predicting no change", "least_change_taken_as_resolved": "26%"}, "refractive index": {"bar": "missed, with an error in a change of 4.1% among films, against a bar of 3.5% and 19% for predicting no change", "least_change_taken_as_resolved": "7%"}, "dielectric constant κ": {"bar": "missed, with an error in a change of 37% (45% among films), against a bar of 15% and 90% for predicting no change", "least_change_taken_as_resolved": "57%"}, "mean bond length": {"bar": "missed, with an error in a change of 2.7% among films, against a bar of 2% and 22% for predicting no change", "least_change_taken_as_resolved": "4%"}, "mean coordination number": {"bar": "missed, with an error in a change of 13% (15% among films), against a bar of 10% and 69% for predicting no change", "least_change_taken_as_resolved": "17%"}}}, "atoms_in_the_cell": {"Al": 9, "In": 5, "O": 63, "Sn": 21}, "density_g_per_cm3": 6.096, "youngs_modulus_gpa": 150.088, "mean_coordination": 5.629, "mean_bond_length_angstrom": 2.026, "formation_energy_ev_per_atom": -2.11, "static_dielectric_constant": 14.437, "refractive_index": 2.045, "bulk_modulus_gpa": 134.35, "shear_modulus_gpa": 57.119, "electronic_dielectric_constant": 4.021, "hse06_gap_between_levels_at_gamma_ev": 2.796, "failures": [], "structure_from_the_learned_potential": {"cubic_cell_side_angstrom": 10.568, "positions_angstrom": {"Al": [[1.117, 5.328, 3.726], [3.392, 4.651, 9.092], [7.74, 5.115, 0.228], [1.346, 2.407, 4.582], [9.266, 2.402, 6.582], [1.502, 9.253, 10.362], [2.407, 10.164, 5.061], [7.848, 5.099, 6.194], [5.093, 8.396, 4.901]], "In": [[0.902, 4.974, 0.675], [3.665, 1.494, 10.068], [3.586, 5.481, 5.609], [6.187, 6.806, 8.031], [9.684, 6.822, 9.079]], "O": [[9.514, 8.826, 6.727], [7.737, 6.154, 9.368], [2.772, 8.528, 9.246], [8.685, 0.69, 6.943], [1.888, 0.421, 0.05], [9.538, 7.158, 4.523], [7.511, 4.677, 4.519], [6.187, 1.392, 9.721], [3.264, 3.528, 0.025], [2.407, 8.287, 1.042], [6.25, 3.996, 10.342], [6.476, 7.221, 4.357], [7.153, 0.291, 1.321], [2.973, 10.185, 3.266], [0.054, 8.735, 9.411], [1.723, 2.034, 2.941], [8.321, 10.07, 4.34], [5.525, 1.28, 4.299], [9.629, 6.011, 0.595], [7.819, 6.774, 6.719], [4.254, 3.055, 8.435], [7.737, 2.379, 5.299], [10.509, 4.74, 9.086], [7.871, 9.135, 9.333], [2.125, 4.703, 2.399], [9.418, 1.565, 2.391], [4.539, 10.478, 0.602], [8.162, 8.262, 2.182], [4.068, 9.759, 5.632], [4.542, 6.037, 1.37], [4.613, 5.97, 9.066], [9.688, 0.867, 9.816], [8.555, 3.459, 0.397], [4.368, 3.462, 5.676], [2.608, 4.784, 7.463], [8.287, 2.915, 8.154], [1.038, 9.169, 4.329], [1.825, 6.572, 4.89], [2.33, 5.84, 10.064], [4.515, 7.27, 6.401], [4.844, 2.259, 1.755], [2.359, 1.324, 5.561], [5.889, 1.528, 7.009], [6.471, 9.226, 6.042], [1.848, 9.237, 6.655], [0.304, 6.544, 7.302], [0.267, 2.56, 7.606], [5.622, 8.084, 0.553], [5.353, 8.758, 8.601], [1.501, 4.114, 5.071], [3.499, 0.488, 8.154], [4.721, 4.679, 3.575], [0.056, 9.883, 1.62], [3.979, 7.476, 3.658], [7.364, 5.833, 1.856], [0.642, 2.915, 0.372], [10.212, 2.173, 4.962], [0.736, 6.795, 2.577], [6.412, 4.642, 7.146], [10.032, 4.715, 3.142], [5.695, 9.277, 3.258], [9.407, 4.296, 6.274], [7.164, 2.947, 2.73]], "Sn": [[8.924, 3.142, 3.703], [4.737, 0.312, 2.615], [0.697, 1.245, 1.473], [9.838, 2.819, 9.458], [3.8, 7.23, 10.447], [6.329, 3.081, 8.412], [9.232, 6.602, 2.512], [9.35, 10.05, 8.422], [7.029, 0.526, 5.653], [3.936, 4.17, 1.81], [2.203, 8.176, 2.995], [0.663, 4.551, 7.129], [6.226, 9.814, 10.177], [8.764, 10.155, 2.375], [8.043, 8.205, 5.32], [3.67, 9.066, 7.543], [5.935, 7.273, 2.398], [0.544, 7.898, 5.876], [6.885, 2.316, 0.865], [5.957, 3.341, 4.38], [3.913, 1.858, 6.763]]}}, "structure_relaxed_by_dft": {"cubic_cell_side_angstrom": 10.555, "positions_angstrom": {"Al": [[1.122, 5.306, 3.721], [3.392, 4.659, 9.073], [7.73, 5.108, 0.232], [1.339, 2.394, 4.569], [9.253, 2.389, 6.574], [1.495, 9.239, 10.356], [2.394, 10.154, 5.055], [7.846, 5.093, 6.185], [5.081, 8.398, 4.9]], "In": [[0.91, 4.961, 0.669], [3.648, 1.494, 10.05], [3.599, 5.499, 5.603], [6.188, 6.825, 8.028], [9.67, 6.812, 9.068]], "O": [[9.504, 8.823, 6.714], [7.724, 6.139, 9.354], [2.76, 8.522, 9.232], [8.655, 0.688, 6.949], [1.885, 0.417, 0.043], [9.522, 7.145, 4.512], [7.525, 4.679, 4.504], [6.184, 1.388, 9.707], [3.271, 3.53, 0.019], [2.411, 8.28, 1.039], [6.236, 3.994, 10.344], [6.458, 7.215, 4.361], [7.16, 0.278, 1.315], [2.958, 10.173, 3.263], [0.051, 8.721, 9.405], [1.734, 2.023, 2.931], [8.305, 10.059, 4.331], [5.52, 1.287, 4.29], [9.608, 5.991, 0.593], [7.819, 6.765, 6.718], [4.244, 3.065, 8.411], [7.732, 2.374, 5.299], [10.502, 4.731, 9.072], [7.861, 9.12, 9.314], [2.136, 4.69, 2.398], [9.412, 1.552, 2.383], [4.527, 10.472, 0.606], [8.16, 8.243, 2.178], [4.065, 9.772, 5.629], [4.523, 6.048, 1.375], [4.623, 5.967, 9.059], [9.669, 0.86, 9.818], [8.544, 3.449, 0.394], [4.338, 3.46, 5.637], [2.608, 4.787, 7.446], [8.276, 2.915, 8.146], [1.024, 9.158, 4.323], [1.81, 6.543, 4.897], [2.332, 5.842, 10.049], [4.508, 7.283, 6.41], [4.843, 2.262, 1.763], [2.342, 1.323, 5.558], [5.873, 1.527, 7.003], [6.456, 9.213, 6.042], [1.846, 9.216, 6.639], [0.293, 6.533, 7.293], [0.269, 2.543, 7.598], [5.626, 8.082, 0.557], [5.342, 8.771, 8.598], [1.482, 4.093, 5.065], [3.473, 0.499, 8.14], [4.755, 4.706, 3.557], [0.077, 9.847, 1.625], [3.952, 7.472, 3.684], [7.348, 5.819, 1.86], [0.648, 2.903, 0.368], [10.197, 2.146, 4.953], [0.734, 6.778, 2.573], [6.398, 4.632, 7.117], [10.029, 4.695, 3.127], [5.683, 9.266, 3.255], [9.4, 4.28, 6.261], [7.16, 2.935, 2.729]], "Sn": [[8.919, 3.126, 3.698], [4.723, 0.315, 2.617], [0.7, 1.234, 1.467], [9.829, 2.813, 9.446], [3.804, 7.234, 10.428], [6.319, 3.086, 8.408], [9.217, 6.575, 2.511], [9.344, 10.037, 8.411], [7.009, 0.526, 5.644], [3.948, 4.172, 1.804], [2.187, 8.167, 2.985], [0.665, 4.546, 7.112], [6.222, 9.81, 10.171], [8.768, 10.13, 2.372], [8.032, 8.196, 5.316], [3.659, 9.065, 7.536], [5.926, 7.259, 2.402], [0.537, 7.88, 5.865], [6.879, 2.307, 0.867], [5.962, 3.352, 4.379], [3.906, 1.863, 6.747]]}}, "run_times": ["r²SCAN response to a field in our DFT code, 4 runs (98 atoms): 25 to 35 s each on one H100."]}